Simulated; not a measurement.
{"formula": "Hf5Ir3", "space_group": "P6_3/mcm", "property": "orbital make-up of the electronic states", "method": {"name": "r²SCAN, with Löwdin's projections of the states", "program": "our DFT code", "known_error": "In our tests on 61 crystals, our DFT code and VASP agreed within 0.05 eV on a centre and 1 point on a share nine times in ten, but another choice of orbitals often changes a share by 10 to 60% of itself, and typically moves a centre by 0.1 eV, or by 0.3 for an early metal's d and 0.7 for a metal's p."}, "notes": ["Our DFT code projects the states on free atoms' orbitals, made orthogonal by Löwdin's method, and our own script averages over energy, so counts and shares are approximate.", "A shell's centre is the mean energy of the middle 80% of its filled states, over all its element's atoms, and its marks are the means around their 10% and 90% points. Its count includes its share of the bonds, so a formally empty shell has one too.", "Energies are from the Fermi level, and states are counted down to −12 eV, or −17 for Hf 5d. A shell may have gaps between its marks, so its centre is a mean and needn't be a level. Weight in a distant band can pull a mark far out, and the centre too.", "Densities of states are of both spins, and are converged to about 5%, except beside narrow peaks and in dips. Those at the Fermi level are averaged over about 0.1 eV, so beside a steep edge they take in its tail.", "The rest of the states lies in shells that aren't named, such as most elements' outer s, or in no orbital, as between the atoms. Most metals' empty p shells aren't projected on, so their neighbours' counts and shares take in part of that weight.", "These states are calculated without spin–orbit coupling, which would split Hf 5d and Ir 5d.", "The remaining notes are on the crystal's structure and ground state.", "A real form can lie above another if it is made at high pressure or temperature. DFT can also misrank two forms, as r²SCAN puts rutile above anatase, and hcp Co above bcc."], "caution": "The crystal's structure or ground state is in some doubt; see the notes after the results.", "structure": {"cell": {"a": 7.943, "c": 5.5}, "sites": [["Hf", "4d", "1/3", "2/3", 0], ["Hf", "6g", 0.241, 0, 0.25], ["Ir", "6g", 0.5999, 0, 0.25]], "relaxed_in": "r²SCAN", "starting_structure": "a calculated one from the Materials Project"}, "values": {"filled_shells": {"Hf 5d": {"electrons_per_atom": 3.0, "centre_eV": -2.61, "lower_mark_eV": -5.1, "upper_mark_eV": -0.3}, "Ir 5d": {"electrons_per_atom": 7.9, "centre_eV": -3.4, "lower_mark_eV": -4.8, "upper_mark_eV": -1.9}}, "states_at_the_fermi_level_per_eV_per_atom": 0.87, "mean_states_per_eV_per_atom_in_ranges_from_the_fermi_level": {"−1.5 to 0 eV": 0.69, "−0.3 to 0 eV": 0.84, "0 to 0.3 eV": 0.97, "0 to 1.5 eV": 0.84}, "shares_at_the_fermi_level_percent": {"Hf 5d": 70, "Ir 5d": 10, "the rest": 20}, "states_at_the_fermi_level_per_eV_per_atom_of_its_element": {"Hf 5d": 0.98, "Ir 5d": 0.23}}, "ground_state": {"method": "r²SCAN", "program": "our DFT code", "energy_above_hull_meV_per_atom": 18, "magnetic_order": "none"}, "notes_on_the_results": {"notes": ["Within 1.5 eV of the Fermi level the density of states, per eV and atom and averaged over about 0.1 eV, is highest (1.17) at the upper end of that range. Within 1.5 eV of the Fermi level it is lowest (0.37) at +0.65 eV.", "The remaining notes are on the crystal's structure and ground state.", "Another structure of this formula, one from the Materials Project in space group P6_122, lies 15 meV per atom below the crystal."]}, "run_times": {"this_property": ["Our DFT code, r²SCAN single point with density of states (16 atoms, 175 k-points, 1,200-point k-mesh for the density of states): 50 s on 16 vCPUs (AMD EPYC)."]}}